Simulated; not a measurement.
{"formula": "C17H17NO3", "space_group": "P2_1/m", "property": "electric field gradients and quadrupole couplings", "method": {"name": "r²SCAN+rVV10", "program": "dft", "known_error": "In our tests on 74 crystals, 83 quadrupole couplings of various elements lay typically 10% from the measured ones, and within 25% four times in five, though small ones can be far off."}, "notes": ["The gradients are for atoms at rest. Vzz is the tensor's principal value of largest size. A coupling is the size of eQVzz/h, for the isotope's tabulated quadrupole moment Q (Stone, IAEA, INDC(NDS)-0833, 2021). A site's number counts its element's sites in the structure's order.", "Our tests had no ²H, and no ¹⁴N in a molecule. Where water or a CH₃, NH₃ or NH₄ group turns, a measured coupling is an average, and can be far smaller.", "The remaining notes are on the crystal's structure and ground state.", "In a crystal of molecules, the gap in r²SCAN+rVV10 was typically 35 to 45% narrower than by G₀W₀ in our tests."], "values": {"sites": {"C1": {"Vzz_1e21_V_per_m2": 0.88, "asymmetry": 0.33}, "C2": {"Vzz_1e21_V_per_m2": 2.31, "asymmetry": 0.15}, "C3": {"Vzz_1e21_V_per_m2": 2.59, "asymmetry": 0.76}, "C4": {"Vzz_1e21_V_per_m2": 2.77, "asymmetry": 0.41}, "C5": {"Vzz_1e21_V_per_m2": 0.38, "asymmetry": 0.18}, "C6": {"Vzz_1e21_V_per_m2": -3.25, "asymmetry": 0.48}, "C7": {"Vzz_1e21_V_per_m2": 2.75, "asymmetry": 0.06}, "C8": {"Vzz_1e21_V_per_m2": 0.58, "asymmetry": 0.18}, "C9": {"Vzz_1e21_V_per_m2": 2.01, "asymmetry": 0.45}, "C10": {"Vzz_1e21_V_per_m2": -3.83, "asymmetry": 0.58}, "C11": {"Vzz_1e21_V_per_m2": 3.14, "asymmetry": 0.12}, "C12": {"Vzz_1e21_V_per_m2": 1.71, "asymmetry": 0.33}, "C13": {"Vzz_1e21_V_per_m2": 1.76, "asymmetry": 0.62}, "C14": {"Vzz_1e21_V_per_m2": 3.06, "asymmetry": 0.15}, "C15": {"Vzz_1e21_V_per_m2": 3.07, "asymmetry": 0.21}, "C16": {"Vzz_1e21_V_per_m2": 0.77, "asymmetry": 0.33}, "H1": {"Vzz_1e21_V_per_m2": 2.8, "asymmetry": 0.06, "isotope": "2H", "quadrupole_coupling_size_MHz": 0.194, "highest_NQR_line_MHz": 0.148}, "H2": {"Vzz_1e21_V_per_m2": 2.9, "asymmetry": 0.07, "isotope": "2H", "quadrupole_coupling_size_MHz": 0.201, "highest_NQR_line_MHz": 0.154}, "H3": {"Vzz_1e21_V_per_m2": 2.88, "asymmetry": 0.06, "isotope": "2H", "quadrupole_coupling_size_MHz": 0.199, "highest_NQR_line_MHz": 0.152}, "H4": {"Vzz_1e21_V_per_m2": 2.8, "asymmetry": 0.04, "isotope": "2H", "quadrupole_coupling_size_MHz": 0.193, "highest_NQR_line_MHz": 0.147}, "H5": {"Vzz_1e21_V_per_m2": 2.92, "asymmetry": 0.07, "isotope": "2H", "quadrupole_coupling_size_MHz": 0.202, "highest_NQR_line_MHz": 0.155}, "H6": {"Vzz_1e21_V_per_m2": 2.78, "asymmetry": 0.06, "isotope": "2H", "quadrupole_coupling_size_MHz": 0.192, "highest_NQR_line_MHz": 0.147}, "H7": {"Vzz_1e21_V_per_m2": 2.86, "asymmetry": 0.04, "isotope": "2H", "quadrupole_coupling_size_MHz": 0.198, "highest_NQR_line_MHz": 0.151}, "H8": {"Vzz_1e21_V_per_m2": 2.79, "asymmetry": 0.03, "isotope": "2H", "quadrupole_coupling_size_MHz": 0.193, "highest_NQR_line_MHz": 0.146}, "H9": {"Vzz_1e21_V_per_m2": 2.77, "asymmetry": 0.04, "isotope": "2H", "quadrupole_coupling_size_MHz": 0.192, "highest_NQR_line_MHz": 0.146}, "H10": {"Vzz_1e21_V_per_m2": 2.81, "asymmetry": 0.03, "isotope": "2H", "quadrupole_coupling_size_MHz": 0.194, "highest_NQR_line_MHz": 0.147}, "H11": {"Vzz_1e21_V_per_m2": 2.77, "asymmetry": 0.02, "isotope": "2H", "quadrupole_coupling_size_MHz": 0.191, "highest_NQR_line_MHz": 0.144}, "H12": {"Vzz_1e21_V_per_m2": 2.78, "asymmetry": 0.03, "isotope": "2H", "quadrupole_coupling_size_MHz": 0.192, "highest_NQR_line_MHz": 0.146}, "O1": {"Vzz_1e21_V_per_m2": -21.8, "asymmetry": 0.71, "isotope": "17O", "quadrupole_coupling_size_MHz": 13.5, "highest_NQR_line_MHz": 3.75}, "O2": {"Vzz_1e21_V_per_m2": -22.5, "asymmetry": 0.67, "isotope": "17O", "quadrupole_coupling_size_MHz": 13.9, "highest_NQR_line_MHz": 3.88}, "O3": {"Vzz_1e21_V_per_m2": 15.4, "asymmetry": 0.4, "isotope": "17O", "quadrupole_coupling_size_MHz": 9.54, "highest_NQR_line_MHz": 2.78}, "N": {"Vzz_1e21_V_per_m2": -1.99, "asymmetry": 0.16, "Vzz_axis": "along a", "isotope": "14N", "quadrupole_coupling_size_MHz": 0.981, "highest_NQR_line_MHz": 0.775}}}, "structure": {"cell": {"a": 8.825, "b": 6.866, "c": 11.621, "beta": 110.54}, "sites": [["C", "2e", 0.0112, 0.25, 0.0801], ["C", "2e", 0.0324, 0.25, 0.8701], ["C", "2e", 0.3982, 0.25, 0.4632], ["C", "2e", 0.419, 0.25, 0.3493], ["C", "2e", 0.4339, 0.25, 0.1079], ["C", "2e", 0.5345, 0.25, 0.5696], ["C", "2e", 0.5718, 0.25, 0.3391], ["C", "2e", 0.5949, 0.25, 0.2149], ["C", "2e", 0.6898, 0.25, 0.5608], ["C", "2e", 0.705, 0.25, 0.7591], ["C", "2e", 0.7084, 0.25, 0.4471], ["C", "2e", 0.766, 0.25, 0.8861], ["C", "2e", 0.8012, 0.25, 0.686], ["C", "2e", 0.9343, 0.25, 0.9429], ["C", "2e", 0.969, 0.25, 0.7429], ["C", "4f", 0.3097, 0.5675, 0.7949], ["H", "2e", 0.0473, 0.25, 0.689], ["H", "2e", 0.1625, 0.25, 0.9159], ["H", "2e", 0.31, 0.25, 0.269], ["H", "2e", 0.4566, 0.25, 0.0213], ["H", "2e", 0.6866, 0.25, 0.9392], ["H", "2e", 0.8293, 0.25, 0.4427], ["H", "2e", 0.9222, 0.25, 0.1253], ["H", "4f", 0.0876, 0.1218, 0.112], ["H", "4f", 0.188, 0.5677, 0.726], ["H", "4f", 0.2976, 0.5626, 0.8854], ["H", "4f", 0.3617, 0.1209, 0.1087], ["H", "4f", 0.3708, 0.0649, 0.7827], ["O", "2e", 0.1209, 0.25, 0.3683], ["O", "2e", 0.2204, 0.25, 0.5674], ["O", "2e", 0.5423, 0.25, 0.6885], ["N", "2e", 0.2354, 0.25, 0.4662]], "relaxed_in": "r²SCAN+rVV10", "starting_structure": "a measured one from the Crystallography Open Database"}, "ground_state": {"method": "r²SCAN+rVV10", "program": "dft", "energy_above_hull_meV_per_atom": 240, "magnetic_order": "none"}, "notes_on_the_results": {"notes": ["By Löwdin's projections, N's p orbital along the axis of Vzz holds 1.12 electrons, and the two across it 1.06 each on average. These counts move charge from anions to cations, so they compare only between sites with like neighbours, and to about 0.03 electron. In our tests an imbalance of under 0.2 electron followed the gradient poorly.", "The remaining notes are on the crystal's structure and ground state.", "Its volume ends 7% smaller than in the measured structure from which it began. The calculation leaves out thermal and zero-point expansion.", "The crystal's relaxation began in space group P2_1 with 76 atoms in the primitive cell, and ended within 0.03 Å of the higher symmetry of space group P2_1/m."]}, "run_times": {"this_property": ["r²SCAN+rVV10 single point with electric field gradients (76 atoms, 72 k-points): 30 s on 16 vCPUs (AMD EPYC).", "r²SCAN+rVV10 single point (76 atoms, 72 k-points): 2.1 min on 16 vCPUs (Intel Xeon).", "Together these used 42 vCPU-minutes."]}}